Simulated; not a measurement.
{"formula": "Cu3PO4", "space_group": "P-3m1", "property": "orbital make-up of the electronic states", "method": {"name": "r²SCAN, with Löwdin's projections of the states", "program": "our DFT code", "known_error": "In our tests on 61 crystals, our DFT code and VASP agreed within 0.05 eV on a centre and 1 point on a share nine times in ten, but another choice of orbitals often changes a share by 10 to 60% of itself, and typically moves a centre by 0.1 eV, or by 0.3 for an early metal's d and 0.7 for a metal's p."}, "notes": ["Our DFT code projects the states on free atoms' orbitals, made orthogonal by Löwdin's method, and our own script averages over energy, so counts and shares are approximate.", "A shell's centre is the mean energy of the middle 80% of its filled states, over all its element's atoms, and its marks are the means around their 10% and 90% points. Its count includes its share of the bonds, so a formally empty shell has one too.", "What a shell has below the lowest energy that is counted, as in the 2s bands of N, O and F, is left out, so its count can be short.", "Energies are from the valence-band top, and states are counted down to −12 eV. A shell may have gaps between its marks, so its centre is a mean and needn't be a level. Weight in a distant band can pull a mark far out, and the centre too.", "The shares of the highest filled and the lowest empty state are means over any states that are degenerate with them. Those within 0.3 eV can differ, since a flatter band nearby can outweigh that state.", "The remaining notes are on the crystal's structure and ground state.", "r²SCAN binds monovalent Cu in oxides too weakly against divalent Cu and the metal, by about 0.1 eV for each Cu atom in our test against measurement. So it makes Cu₂O unstable against CuO and Cu, though the real one is stable.", "r²SCAN puts Cu's and Ag's filled d levels too high, so such a compound's gap is typically 0.8 to 1.5 eV too narrow, and can close."], "caution": "Some of these results are doubtful; see the notes after them.", "values": {"filled_shells": {"Cu 3d": {"electrons_per_atom": 9.7, "centre_eV": -1.42, "lower_mark_eV": -3.2, "upper_mark_eV": -0.5}, "P 3p": {"electrons_per_atom": 1.1, "centre_eV": -8.04, "lower_mark_eV": -9.0, "upper_mark_eV": -4.1}, "O 2p": {"electrons_per_atom": 5.1, "centre_eV": -6.0, "lower_mark_eV": -9.2, "upper_mark_eV": -2.9}}, "shares_within_0.3_eV_of_the_valence_band_top_percent": {"Cu 3d": 77, "O 2p": 19, "the rest": 3}, "shares_within_0.3_eV_of_the_conduction_band_bottom_percent": {"Cu 3d": 38, "O 2p": 8, "P 3p": 2, "the rest": 52}, "shares_of_the_highest_filled_state_percent": {"Cu 3d": 73, "O 2p": 24, "the rest": 3}, "shares_of_the_lowest_empty_state_percent": {"Cu 3d": 43, "O 2p": 5, "P 3p": 1, "the rest": 51}}, "structure": {"cell": {"a": 6.308, "c": 5.272}, "sites": [["Cu", "6i", 0.1332, 0.8668, 0.2343], ["P", "2d", "1/3", "2/3", 0.8077], ["O", "2d", "1/3", "2/3", 0.0991], ["O", "6i", 0.2018, 0.7982, 0.6999]], "relaxed_in": "r²SCAN", "starting_structure": "a calculated one from the Open Quantum Materials Database"}, "ground_state": {"method": "r²SCAN", "program": "our DFT code", "energy_above_hull_meV_per_atom": 98, "magnetic_order": "none"}, "notes_on_the_results": {"notes": ["The rest of the states lies in shells that aren't named, such as most elements' outer s, or in no orbital, as between the atoms. At the conduction-band bottom it is so large that the named shells are a poor description. Most metals' empty p shells aren't projected on, so their neighbours' counts and shares take in part of that weight."]}, "run_times": {"this_property": ["Our DFT code, r²SCAN single point with density of states (16 atoms, 6×6×6 k-mesh, 1,100-point k-mesh for the density of states): 26 s on 16 vCPUs (AMD EPYC)."]}}